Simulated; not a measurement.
{"formula": "Y2Pt4AuSi3", "space_group": "P-4m2", "property": "Bader charges", "method": {"name": "r²SCAN, with Bader's analysis of the density", "program": "our DFT code", "known_error": "In our tests on over 100 crystals, our DFT code's and VASP's mean charges of an element differed by 0.01 e in the median, and by about 0.3 e at most, in perchlorates, where our DFT code's match a calculation with all the electrons."}, "notes": ["Sites are numbered by element in the order of the structure's list, and are given only where an element's atoms differ by 0.05 e or more.", "A Bader charge is not an oxidation state: in a salt it's usually smaller, and in an alloy it also counts how the atoms share the space.", "Our own script averages the atoms' charges, and gives any maximum of the density on a bond between two like atoms of a non-metal or metalloid to those atoms.", "Electrons between the atoms, as in an electride, count as an atom's unless the density has a maximum there.", "The values leave out spin–orbit coupling."], "structure": {"cell": {"a": 4.092, "c": 10.674}, "sites": [["Y", "2g", 0, 0.5, 0.2523], ["Pt", "1a", 0, 0, 0], ["Pt", "1b", 0.5, 0.5, 0], ["Pt", "2g", 0, 0.5, 0.6601], ["Au", "1c", 0.5, 0.5, 0.5], ["Si", "1d", 0, 0, 0.5], ["Si", "2g", 0, 0.5, 0.8736]], "relaxed_in": "r²SCAN", "starting_structure": "a calculated one from the Alexandria database"}, "values": {"mean_charges_e": {"Y": 1.87, "Pt": -1.5, "Au": -0.54, "Si": 0.93}, "charges_of_unlike_sites_e": {"Pt1": -1.34, "Pt2": -1.35, "Pt3": -1.64, "Si1": 0.31, "Si2": 1.24}, "mean_basin_volumes_Å3": {"Y": 14.7, "Pt": 23.2, "Au": 20.2, "Si": 12.1}}, "ground_state": {"method": "r²SCAN", "program": "our DFT code", "energy_above_hull_meV_per_atom": 102, "magnetic_order": "none"}, "run_times": {"this_property": ["Our DFT code, r²SCAN single point with Bader charges (10 atoms, 486 k-points): 59 s on 4 vCPUs (Intel Xeon)."]}}